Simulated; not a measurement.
{"formula": "HoCuP2", "space_group": "P4/nmm", "property": "Bader charges", "method": {"name": "r²SCAN, with Bader's analysis of the density", "program": "our DFT code", "known_error": "In our tests on ten compounds of lanthanides with 4f in the core, our DFT code's charge on the lanthanide was 0.03 to 0.08 e higher than VASP's, and no other element's differed by more."}, "notes": ["Sites are numbered by element in the order of the structure's list, and are given only where an element's atoms differ by 0.05 e or more.", "A Bader charge is not an oxidation state: in a salt it's usually smaller, and in an alloy it also counts how the atoms share the space.", "Our own script averages the atoms' charges, and gives any maximum of the density on a bond between two like atoms of a non-metal or metalloid to those atoms.", "Electrons between the atoms, as in an electride, count as an atom's unless the density has a maximum there.", "The remaining notes are on the crystal's structure and ground state.", "A real form can lie above another if it is made at high pressure or temperature. DFT can also misrank two forms, as r²SCAN puts rutile above anatase, and hcp Co above bcc.", "Ho is calculated as trivalent, with its 4f electrons held in the core, so their moment and levels are left out. Its PAW file is pslibrary's, regenerated with an added f projector that was set by agreement with VASP."], "caution": "The crystal's structure or ground state is in some doubt; see the notes after the results.", "structure": {"origin_choice": 2, "cell": {"a": 3.696, "c": 9.693}, "sites": [["Ho", "2c", 0.25, 0.25, 0.2689], ["Cu", "2a", 0.75, 0.25, 0], ["P", "2b", 0.75, 0.25, 0.5], ["P", "2c", 0.25, 0.25, 0.8456]], "relaxed_in": "r²SCAN", "starting_structure": "a calculated one from the Materials Project"}, "values": {"mean_charges_e": {"Ho": 1.7, "Cu": 0.19, "P": -0.94}, "charges_of_unlike_sites_e": {"P1": -0.66, "P2": -1.23}, "mean_basin_volumes_Å3": {"Ho": 14.8, "Cu": 11.5, "P": 20.0}}, "ground_state": {"method": "r²SCAN", "program": "our DFT code", "energy_above_hull_meV_per_atom": 22, "magnetic_order_without_4f_moments": "none"}, "notes_on_the_results": {"notes": ["The remaining notes are on the crystal's structure and ground state.", "Another structure of this formula, one built by analogy in space group Pnma, lies 15 meV per atom below the crystal."]}, "run_times": {"this_property": ["Our DFT code, r²SCAN single point with Bader charges (8 atoms, 845 k-points): 24 s on 4 vCPUs (AMD EPYC)."]}}